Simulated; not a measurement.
{"formula": "Na3AsF6", "space_group": "P2_1/c", "property": "effective masses", "method": {"name": "r²SCAN without spin–orbit coupling or phonons, as the bare bands' conductivity masses, averaged over each edge's carriers at 300 K", "program": "The DFT code and BoltzTraP2 26.3.1", "known_error": "We have no test on bands as narrow as its holes', whose masses depend strongly on the functional, and whose real carriers often hop as small polarons, while in our tests the electrons' masses of 12 semiconductors were 8% off HSE06's."}, "notes": ["A carrier's mass is the harmonic mean over directions.", "The distance to the next band is the least at one k-point, among the states within 0.1 eV of the edge.", "Spin–orbit coupling splits a degenerate valence top, and can make the holes' density-of-states mass lighter.", "Coordinates of k are in the reciprocal axes of the conventional cell.", "The remaining notes are on the crystal's structure and ground state.", "The gap of a halide in r²SCAN is typically 25 to 35% too narrow, by our tests."], "structure": {"cell": {"a": 5.561, "b": 5.836, "c": 9.725, "beta": 123.74}, "sites": [["Na", "2a", 0, 0, 0], ["Na", "4e", 0.22, 0.063, 0.7406], ["As", "2d", 0.5, 0, 0.5], ["F", "4e", 0.1411, 0.1808, 0.4421], ["F", "4e", 0.2433, 0.7111, 0.4185], ["F", "4e", 0.3982, 0.07, 0.2652]], "relaxed_in": "r²SCAN", "starting_structure": "a calculated one from the Alexandria database"}, "values": {"electron_mass_mₑ": 1.8, "electron_masses_by_direction_mₑ": {"at 7° from c": 1.5, "along b": 1.9, "at 7° from the normal to the bc plane": 2.2}, "electron_density_of_states_mass_mₑ": 2.8, "effective_density_of_conduction_states_at_300_K_per_cm3": 1.2e+20, "conduction_bottom_at": "zone-boundary point k = (0, 0.5, 0.5)", "distance_to_the_next_conduction_band_eV": 0.0, "hole_mass_mₑ": 14, "hole_masses_by_direction_mₑ": {"along b": 8.0, "normal to the ab plane": 18, "along a": 24}, "hole_density_of_states_mass_mₑ": 22, "effective_density_of_valence_states_at_300_K_per_cm3": 2.5e+21, "valence_top_at": "zone-boundary point k = (0.5, 0.5, 0)", "distance_to_the_next_valence_band_eV": 0.0}, "ground_state": {"method": "r²SCAN", "program": "dft", "energy_above_hull_meV_per_atom": 69, "magnetic_order": "none"}, "notes_on_the_results": {"notes": ["Two bands meet at the conduction bottom, to within 5 meV.", "Two bands meet at the valence top, to within 5 meV."]}, "run_times": {"this_property": ["r²SCAN single point with band energies, 5 runs (20 atoms, 36 k-points): from 8 s (bands at 63 k-points) to 41 s (bands at 320 k-points) on 16 vCPUs (Intel Xeon), summing to 2.2 min.", "r²SCAN single point with band energies, 2 runs (20 atoms, 36 k-points): 12 s (bands at 1 k-point) and 14 s (bands at 5 k-points) on 4 vCPUs (Intel Xeon).", "BoltzTraP2, band interpolation and Boltzmann transport (20 atoms, 4 bands, 583 irreducible k-points): 21 s on 4 vCPUs (AMD EPYC).", "Together these used 39 vCPU-minutes."]}}